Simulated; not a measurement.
{"material": "monolayer ZrS₂ on NiSi₂(110)", "family": "contacts to monolayer semiconductors", "design": {"channel": "ZrS2", "contact": "NiSi2", "face": "(110)"}, "system": "monolayer ZrS₂ on NiSi₂(110)", "channel": "ZrS₂", "contact": "NiSi₂", "contact_structure": "fluorite", "contact_face": "(110)", "method": "One unstrained sheet on a slab of the contact, relaxed in r²SCAN+rVV10 by our DFT code, with 0.1 eV of Gaussian smearing, from a structure that the learned potential PET-MAD had chosen and relaxed. The free sheet's HSE06 band edges, with spin–orbit shifts from r²SCAN in VASP, are placed by the electrostatic potential at the sheet's innermost atoms. The values are the cells' weighted mean.", "check_against_measurements": {"summary": "Against published spectra of 18 monolayers on clean conductors (such as those of Bruix et al.), hole barriers were 0.20 eV off (root mean square, and 0.64 at worst), and the change from one channel to another 0.13 eV off, while three monolayer transistors' electron barriers (Xing et al. and Liu et al.) were 0.16 to 0.63 eV under the calculated ones. The change from one contact to another is much less sure: in those spectra it was 0.23 eV off, no better than predicting no change (0.20), and in devices, mostly of thicker flakes that were calculated as one sheet, it was 0.34 eV off against 0.42, a gain that rests on one laboratory's series, with only 5 of 14 large calculated changes measured at half their size or more. One more measured contact gave no result, as its relaxation didn't settle. A later comparison, with one spectrum each of MoSSe, WSSe, PtTe₂, phosphorene, arsenene and PbI₂ (such as that of Sakano et al.), was worse: their hole barriers were 0.38 eV off (0.73 for phosphorene), and a change of channel 0.41 eV, against 0.73 for predicting none. Beyond those, only the dichalcogenides of Mo and W, PtSe₂, InSe and GaSe were compared. The other properties, the metallic compounds and most of the other contacts weren't.", "properties": {"electron barrier": {"bar": "missed, with an error of 0.23 eV in a change of contact in spectra, against 0.20 for predicting no change, though it met the bar in devices and, over all the spectra, for a change of channel", "least_change_taken_as_resolved": "0.45 eV"}, "hole barrier": {"bar": "missed, with an error of 0.23 eV in a change of contact in spectra, against 0.20 for predicting no change, though it met the bar in devices and, over all the spectra, for a change of channel", "least_change_taken_as_resolved": "0.45 eV"}}, "failed": {"a barrier's change between two contacts, against spectra": "an error in a change of 0.23 eV, against a bar of 0.40 and 0.20 for predicting no change, though it beat that against devices"}}, "limits": "This is an ideal, clean and static contact to an undoped sheet, unlike a metal that is evaporated straight onto one. The free sheet's edges are moved rigidly, which leaves out the contact's screening of the gap and the mixing of their states. Barriers read from transistors can be far lower. Only pure Fe, Co and Ni have spin, and no charge density wave is looked for, though a contact's free top layer can relax into one. The sheet can shift one thin slab's work function by up to about 0.3 eV.", "definitions": "The electron barrier is the sheet's conduction edge less the Fermi level, and the hole barrier the Fermi level less its valence edge. The spacing is between the two facing planes of atoms. The work of separation parts the two without letting either relax.", "free_sheet": {"structure": "1T", "lattice_A": [3.678, 3.678], "ionisation_energy_eV": 7.059, "electron_affinity_eV": 5.073}, "values": {"electron_barrier_eV": 0.336, "hole_barrier_eV": 1.65, "work_function_of_slab_underside_eV": 4.788, "vacuum_level_change_on_adding_sheet_eV": 0.562, "rigid_work_of_separation_J_per_m2": 0.409, "spacing_between_outer_planes_A": 3.047}, "cells": [{"contact_thickness": "5 planes", "contact_strains": [-0.0124, -0.0323], "area_A2": 117.16, "weight": 0.5, "values": {"electron_barrier_eV": 0.34, "hole_barrier_eV": 1.646, "work_function_of_slab_underside_eV": 4.909, "vacuum_level_change_on_adding_sheet_eV": 0.452, "rigid_work_of_separation_J_per_m2": 0.382, "spacing_between_outer_planes_A": 3.101}, "largest_force_eV_per_A": 0.023, "structure_from_learned_potential": {"cell_A": [[-0.0, 6.371, 0.0], [-18.391, 0.0, 0.0], [0.0, 0.0, 27.898]], "symbols": ["Zr", "S", "S", "Zr", "S", "S", "Zr", "S", "S", "Zr", "S", "S", "Zr", "S", "S", "Zr", "S", "S", "Zr", "S", "S", "Zr", "S", "S", "Zr", "S", "S", "Zr", "S", "S", "Si", "Si", "Si", "Si", "Si", "Si", "Si", "Si", "Si", "Si", "Si", "Si", "Ni", "Ni", "Ni", "Ni", "Ni", "Ni", "Si", "Si", "Si", "Si", "Si", "Si", "Si", "Si", "Si", "Si", "Si", "Si", "Ni", "Ni", "Ni", "Ni", "Ni", "Ni", "Si", "Si", "Si", "Si", "Si", "Si", "Si", "Si", "Si", "Si", "Si", "Si", "Ni", "Ni", "Ni", "Ni", "Ni", "Ni", "Si", "Si", "Si", "Si", "Si", "Si", "Si", "Si", "Si", "Si", "Si", "Si", "Ni", "Ni", "Ni", "Ni", "Ni", "Ni", "Si", "Si", "Si", "Si", "Si", "Si", "Si", "Si", "Si", "Si", "Si", "Si", "Ni", "Ni", "Ni", "Ni", "Ni", "Ni"], "positions_A": [[-21.759, 3.778, 19.24], [-21.751, 5.908, 20.649], [-19.906, 4.84, 17.784], [-23.602, 6.96, 19.227], [-23.558, 9.066, 20.696], [-21.769, 8.026, 17.77], [-18.08, 3.796, 19.285], [-18.129, 5.921, 20.707], [-16.183, 4.846, 17.89], [-19.918, 6.972, 19.215], [-19.934, 9.08, 20.67], [-18.017, 8.056, 17.776], [-14.403, 3.79, 19.442], [-14.455, 5.926, 20.851], [-12.543, 4.855, 18.008], [-16.24, 6.977, 19.344], [-16.304, 9.099, 20.782], [-14.359, 8.047, 17.973], [-10.722, 3.788, 19.476], [-10.704, 5.925, 20.895], [-8.931, 4.847, 17.965], [-12.565, 6.974, 19.481], [-12.578, 9.108, 20.898], [-10.743, 8.044, 17.998], [-7.051, 3.776, 19.351], [-6.976, 5.909, 20.757], [-5.251, 4.802, 17.762], [-8.889, 6.967, 19.424], [-8.834, 9.096, 20.848], [-7.117, 8.035, 17.863], [-3.015, 4.164, 14.828], [0.04, -0.093, 14.816], [-6.083, 2.041, 14.851], [-12.216, 4.166, 14.88], [-9.161, -0.077, 14.839], [-15.267, 2.04, 14.853], [-4.635, 6.47, 14.822], [-1.586, 2.206, 14.824], [-7.724, 4.331, 14.833], [-13.828, 0.074, 14.831], [-10.773, 2.211, 14.9], [-16.902, 4.337, 14.869], [-2.3, 6.369, 14.732], [-17.627, 2.119, 14.801], [-5.364, 4.254, 14.801], [-11.492, 6.371, 14.725], [-8.43, 2.125, 14.74], [-14.559, 4.242, 14.729], [-3.065, 1.062, 12.906], [-18.391, 3.185, 12.906], [-6.13, 5.309, 12.906], [-12.26, 1.062, 12.906], [-9.195, 3.185, 12.906], [-15.326, 5.309, 12.906], [-4.598, 3.185, 12.906], [-1.533, 5.309, 12.906], [-7.663, 1.062, 12.906], [-13.793, 3.185, 12.906], [-10.728, 5.309, 12.906], [-16.858, 1.062, 12.906], [-2.299, 3.185, 12.757], [-17.624, 5.309, 12.757], [-5.364, 1.062, 12.757], [-11.494, 3.185, 12.757], [-8.429, 5.309, 12.757], [-14.559, 1.062, 12.757], [-3.065, 4.247, 10.911], [-18.391, 6.371, 10.911], [-6.13, 2.124, 10.911], [-12.26, 4.247, 10.911], [-9.195, 6.371, 10.911], [-15.326, 2.124, 10.911], [-4.598, 6.371, 10.911], [-1.533, 2.124, 10.911], [-7.663, 4.247, 10.911], [-13.793, 0.0, 10.911], [-10.728, 2.124, 10.911], [-16.858, 4.247, 10.911], [-2.299, 6.371, 10.925], [-17.624, 2.124, 10.925], [-5.364, 4.247, 10.925], [-11.494, 6.371, 10.925], [-8.429, 2.124, 10.925], [-14.559, 4.247, 10.925], [-3.065, 1.062, 8.958], [-18.391, 3.185, 8.958], [-6.13, 5.309, 8.958], [-12.26, 1.062, 8.958], [-9.195, 3.185, 8.958], [-15.326, 5.309, 8.958], [-4.598, 3.185, 8.958], [-1.533, 5.309, 8.958], [-7.663, 1.062, 8.958], [-13.793, 3.185, 8.958], [-10.728, 5.309, 8.958], [-16.858, 1.062, 8.958], [-2.299, 3.185, 9.048], [-17.624, 5.309, 9.048], [-5.364, 1.062, 9.048], [-11.494, 3.185, 9.048], [-8.429, 5.309, 9.048], [-14.559, 1.062, 9.048], [-3.065, 4.247, 7.0], [-18.391, 6.371, 7.0], [-6.13, 2.124, 7.0], [-12.26, 4.247, 7.0], [-9.195, 0.0, 7.0], [-15.326, 2.124, 7.0], [-4.598, 0.0, 7.0], [-1.533, 2.124, 7.0], [-7.663, 4.247, 7.0], [-13.793, 0.0, 7.0], [-10.728, 2.124, 7.0], [-16.858, 4.247, 7.0], [-2.299, 6.371, 7.131], [-17.624, 2.124, 7.131], [-5.364, 4.247, 7.131], [-11.494, 6.371, 7.131], [-8.429, 2.124, 7.131], [-14.559, 4.247, 7.131]]}, "structure_after_dft": {"cell_A": [[-0.0, 6.371, 0.0], [-18.391, 0.0, 0.0], [0.0, 0.0, 27.898]], "symbols": ["Zr", "S", "S", "Zr", "S", "S", "Zr", "S", "S", "Zr", "S", "S", "Zr", "S", "S", "Zr", "S", "S", "Zr", "S", "S", "Zr", "S", "S", "Zr", "S", "S", "Zr", "S", "S", "Si", "Si", "Si", "Si", "Si", "Si", "Si", "Si", "Si", "Si", "Si", "Si", "Ni", "Ni", "Ni", "Ni", "Ni", "Ni", "Si", "Si", "Si", "Si", "Si", "Si", "Si", "Si", "Si", "Si", "Si", "Si", "Ni", "Ni", "Ni", "Ni", "Ni", "Ni", "Si", "Si", "Si", "Si", "Si", "Si", "Si", "Si", "Si", "Si", "Si", "Si", "Ni", "Ni", "Ni", "Ni", "Ni", "Ni", "Si", "Si", "Si", "Si", "Si", "Si", "Si", "Si", "Si", "Si", "Si", "Si", "Ni", "Ni", "Ni", "Ni", "Ni", "Ni", "Si", "Si", "Si", "Si", "Si", "Si", "Si", "Si", "Si", "Si", "Si", "Si", "Ni", "Ni", "Ni", "Ni", "Ni", "Ni"], "positions_A": [[-21.765, 3.786, 19.217], [-21.762, 5.904, 20.654], [-19.89, 4.859, 17.792], [-23.605, 6.96, 19.217], [-23.556, 9.07, 20.682], [-21.755, 8.024, 17.776], [-18.08, 3.804, 19.29], [-18.125, 5.921, 20.732], [-16.169, 4.859, 17.926], [-19.918, 6.984, 19.246], [-19.941, 9.101, 20.68], [-18.014, 8.05, 17.811], [-14.399, 3.792, 19.48], [-14.448, 5.928, 20.888], [-12.549, 4.852, 18.037], [-16.237, 6.988, 19.371], [-16.308, 9.106, 20.812], [-14.353, 8.056, 18.008], [-10.719, 3.776, 19.492], [-10.698, 5.916, 20.914], [-8.949, 4.839, 17.972], [-12.562, 6.968, 19.502], [-12.571, 9.102, 20.93], [-10.754, 8.036, 18.018], [-7.054, 3.767, 19.33], [-6.973, 5.9, 20.752], [-5.261, 4.806, 17.755], [-8.889, 6.956, 19.428], [-8.825, 9.087, 20.856], [-7.131, 8.024, 17.859], [-3.013, 4.156, 14.795], [0.045, -0.099, 14.798], [-6.07, 2.042, 14.817], [-12.212, 4.163, 14.83], [-9.151, -0.076, 14.808], [-15.275, 2.032, 14.815], [-4.642, 6.47, 14.79], [-1.588, 2.208, 14.803], [-7.72, 4.34, 14.808], [-13.836, 0.075, 14.81], [-10.773, 2.215, 14.844], [-16.914, 4.329, 14.816], [-2.302, 6.366, 14.745], [-17.631, 2.116, 14.789], [-5.36, 4.256, 14.796], [-11.492, 6.374, 14.74], [-8.422, 2.132, 14.75], [-14.565, 4.241, 14.743], [-3.065, 1.062, 12.896], [-18.391, 3.185, 12.896], [-6.13, 5.309, 12.896], [-12.26, 1.062, 12.896], [-9.195, 3.185, 12.896], [-15.326, 5.309, 12.896], [-4.598, 3.185, 12.896], [-1.533, 5.309, 12.896], [-7.663, 1.062, 12.896], [-13.793, 3.185, 12.896], [-10.728, 5.309, 12.896], [-16.858, 1.062, 12.896], [-2.299, 3.185, 12.764], [-17.624, 5.309, 12.764], [-5.364, 1.062, 12.764], [-11.494, 3.185, 12.764], [-8.429, 5.309, 12.764], [-14.559, 1.062, 12.764], [-3.065, 4.247, 10.904], [-18.391, 6.371, 10.904], [-6.13, 2.124, 10.904], [-12.26, 4.247, 10.904], [-9.195, 6.371, 10.904], [-15.326, 2.124, 10.904], [-4.598, 6.371, 10.904], [-1.533, 2.124, 10.904], [-7.663, 4.247, 10.904], [-13.793, 0.0, 10.904], [-10.728, 2.124, 10.904], [-16.858, 4.247, 10.904], [-2.299, 6.371, 10.921], [-17.624, 2.124, 10.921], [-5.364, 4.247, 10.921], [-11.494, 6.371, 10.921], [-8.429, 2.124, 10.921], [-14.559, 4.247, 10.921], [-3.065, 1.062, 8.955], [-18.391, 3.185, 8.955], [-6.13, 5.309, 8.955], [-12.26, 1.062, 8.955], [-9.195, 3.185, 8.955], [-15.326, 5.309, 8.955], [-4.598, 3.185, 8.955], [-1.533, 5.309, 8.955], [-7.663, 1.062, 8.955], [-13.793, 3.185, 8.955], [-10.728, 5.309, 8.955], [-16.858, 1.062, 8.955], [-2.299, 3.185, 9.029], [-17.624, 5.309, 9.029], [-5.364, 1.062, 9.029], [-11.494, 3.185, 9.029], [-8.429, 5.309, 9.029], [-14.559, 1.062, 9.029], [-3.065, 4.247, 7.022], [-18.391, 6.371, 7.022], [-6.13, 2.124, 7.022], [-12.26, 4.247, 7.022], [-9.195, 0.0, 7.022], [-15.326, 2.124, 7.022], [-4.598, 0.0, 7.022], [-1.533, 2.124, 7.022], [-7.663, 4.247, 7.022], [-13.793, 0.0, 7.022], [-10.728, 2.124, 7.022], [-16.858, 4.247, 7.022], [-2.299, 6.371, 7.119], [-17.624, 2.124, 7.119], [-5.364, 4.247, 7.119], [-11.494, 6.371, 7.119], [-8.429, 2.124, 7.119], [-14.559, 4.247, 7.119]]}}, {"contact_thickness": "6 planes", "contact_strains": [-0.0124, -0.0323], "area_A2": 117.16, "weight": 0.5, "values": {"electron_barrier_eV": 0.333, "hole_barrier_eV": 1.653, "work_function_of_slab_underside_eV": 4.668, "vacuum_level_change_on_adding_sheet_eV": 0.672, "rigid_work_of_separation_J_per_m2": 0.437, "spacing_between_outer_planes_A": 2.993}, "largest_force_eV_per_A": 0.036, "structure_from_learned_potential": {"cell_A": [[-0.0, 6.371, 0.0], [-18.391, 0.0, 0.0], [0.0, 0.0, 29.806]], "symbols": ["Zr", "S", "S", "Zr", "S", "S", "Zr", "S", "S", "Zr", "S", "S", "Zr", "S", "S", "Zr", "S", "S", "Zr", "S", "S", "Zr", "S", "S", "Zr", "S", "S", "Zr", "S", "S", "Si", "Si", "Si", "Si", "Si", "Si", "Si", "Si", "Si", "Si", "Si", "Si", "Ni", "Ni", "Ni", "Ni", "Ni", "Ni", "Si", "Si", "Si", "Si", "Si", "Si", "Si", "Si", "Si", "Si", "Si", "Si", "Ni", "Ni", "Ni", "Ni", "Ni", "Ni", "Si", "Si", "Si", "Si", "Si", "Si", "Si", "Si", "Si", "Si", "Si", "Si", "Ni", "Ni", "Ni", "Ni", "Ni", "Ni", "Si", "Si", "Si", "Si", "Si", "Si", "Si", "Si", "Si", "Si", "Si", "Si", "Ni", "Ni", "Ni", "Ni", "Ni", "Ni", "Si", "Si", "Si", "Si", "Si", "Si", "Si", "Si", "Si", "Si", "Si", "Si", "Ni", "Ni", "Ni", "Ni", "Ni", "Ni", "Si", "Si", "Si", "Si", "Si", "Si", "Si", "Si", "Si", "Si", "Si", "Si", "Ni", "Ni", "Ni", "Ni", "Ni", "Ni"], "positions_A": [[-26.224, 4.536, 21.142], [-26.145, 6.653, 22.583], [-24.407, 5.577, 19.621], [-28.062, 7.721, 21.273], [-27.977, 9.857, 22.68], [-26.307, 8.764, 19.652], [-22.54, 4.546, 21.068], [-22.543, 6.663, 22.5], [-20.663, 5.642, 19.592], [-24.381, 7.722, 21.069], [-24.348, 9.837, 22.513], [-22.532, 8.788, 19.627], [-18.855, 4.557, 21.15], [-18.931, 6.668, 22.602], [-16.944, 5.616, 19.822], [-20.695, 7.745, 21.103], [-20.732, 9.867, 22.528], [-18.774, 8.791, 19.697], [-15.182, 4.546, 21.373], [-15.224, 6.685, 22.784], [-13.348, 5.621, 19.916], [-17.015, 7.734, 21.284], [-17.104, 9.87, 22.695], [-15.139, 8.806, 19.89], [-11.506, 4.544, 21.351], [-11.456, 6.675, 22.774], [-9.741, 5.612, 19.796], [-13.341, 7.729, 21.391], [-13.337, 9.87, 22.806], [-11.544, 8.792, 19.887], [-3.03, 4.14, 16.721], [0.063, -0.085, 16.713], [-6.072, 2.042, 16.725], [-12.219, 4.176, 16.734], [-9.155, -0.092, 16.766], [-15.276, 2.035, 16.803], [-4.644, 6.461, 16.716], [-1.589, 2.205, 16.735], [-7.714, 4.34, 16.707], [-13.837, 0.086, 16.769], [-10.789, 2.216, 16.769], [-16.892, 4.331, 16.74], [-2.298, 6.353, 16.719], [-17.629, 2.122, 16.681], [-5.368, 4.248, 16.663], [-11.495, 6.378, 16.646], [-8.425, 2.122, 16.727], [-14.558, 4.244, 16.649], [-3.065, 1.062, 14.834], [-18.391, 3.185, 14.834], [-6.13, 5.309, 14.834], [-12.26, 1.062, 14.834], [-9.195, 3.185, 14.834], [-15.326, 5.309, 14.834], [-4.598, 3.185, 14.834], [-1.533, 5.309, 14.834], [-7.663, 1.062, 14.834], [-13.793, 3.185, 14.834], [-10.728, 5.309, 14.834], [-16.858, 1.062, 14.834], [-2.299, 3.185, 14.641], [-17.624, 5.309, 14.641], [-5.364, 1.062, 14.641], [-11.494, 3.185, 14.641], [-8.429, 5.309, 14.641], [-14.559, 1.062, 14.641], [-3.065, 4.247, 12.805], [-18.391, 6.371, 12.805], [-6.13, 2.124, 12.805], [-12.26, 4.247, 12.805], [-9.195, 6.371, 12.805], [-15.326, 2.124, 12.805], [-4.598, 6.371, 12.805], [-1.533, 2.124, 12.805], [-7.663, 4.247, 12.805], [-13.793, 0.0, 12.805], [-10.728, 2.124, 12.805], [-16.858, 4.247, 12.805], [-2.299, 6.371, 12.862], [-17.624, 2.124, 12.862], [-5.364, 4.247, 12.862], [-11.494, 6.371, 12.862], [-8.429, 2.124, 12.862], [-14.559, 4.247, 12.862], [-3.065, 1.062, 10.927], [-18.391, 3.185, 10.927], [-6.13, 5.309, 10.927], [-12.26, 1.062, 10.927], [-9.195, 3.185, 10.927], [-15.326, 5.309, 10.927], [-4.598, 3.185, 10.927], [-1.533, 5.309, 10.927], [-7.663, 1.062, 10.927], [-13.793, 3.185, 10.927], [-10.728, 5.309, 10.927], [-16.858, 1.062, 10.927], [-2.299, 3.185, 10.875], [-17.624, 5.309, 10.875], [-5.364, 1.062, 10.875], [-11.494, 3.185, 10.875], [-8.429, 5.309, 10.875], [-14.559, 1.062, 10.875], [-3.065, 4.247, 8.924], [-18.391, 6.371, 8.924], [-6.13, 2.124, 8.924], [-12.26, 4.247, 8.924], [-9.195, 0.0, 8.924], [-15.326, 2.124, 8.924], [-4.598, 0.0, 8.924], [-1.533, 2.124, 8.924], [-7.663, 4.247, 8.924], [-13.793, 0.0, 8.924], [-10.728, 2.124, 8.924], [-16.858, 4.247, 8.924], [-2.299, 6.371, 9.076], [-17.624, 2.124, 9.076], [-5.364, 4.247, 9.076], [-11.494, 6.371, 9.076], [-8.429, 2.124, 9.076], [-14.559, 4.247, 9.076], [-3.065, 1.062, 7.0], [-18.391, 3.185, 7.0], [-6.13, 5.309, 7.0], [-12.26, 1.062, 7.0], [-9.195, 3.185, 7.0], [-15.326, 5.309, 7.0], [-4.598, 3.185, 7.0], [-1.533, 5.309, 7.0], [-7.663, 1.062, 7.0], [-13.793, 3.185, 7.0], [-10.728, 5.309, 7.0], [-16.858, 1.062, 7.0], [-2.299, 3.185, 7.102], [-17.624, 5.309, 7.102], [-5.364, 1.062, 7.102], [-11.494, 3.185, 7.102], [-8.429, 5.309, 7.102], [-14.559, 1.062, 7.102]]}, "structure_after_dft": {"cell_A": [[-0.0, 6.371, 0.0], [-18.391, 0.0, 0.0], [0.0, 0.0, 29.806]], "symbols": ["Zr", "S", "S", "Zr", "S", "S", "Zr", "S", "S", "Zr", "S", "S", "Zr", "S", "S", "Zr", "S", "S", "Zr", "S", "S", "Zr", "S", "S", "Zr", "S", "S", "Zr", "S", "S", "Si", "Si", "Si", "Si", "Si", "Si", "Si", "Si", "Si", "Si", "Si", "Si", "Ni", "Ni", "Ni", "Ni", "Ni", "Ni", "Si", "Si", "Si", "Si", "Si", "Si", "Si", "Si", "Si", "Si", "Si", "Si", "Ni", "Ni", "Ni", "Ni", "Ni", "Ni", "Si", "Si", "Si", "Si", "Si", "Si", "Si", "Si", "Si", "Si", "Si", "Si", "Ni", "Ni", "Ni", "Ni", "Ni", "Ni", "Si", "Si", "Si", "Si", "Si", "Si", "Si", "Si", "Si", "Si", "Si", "Si", "Ni", "Ni", "Ni", "Ni", "Ni", "Ni", "Si", "Si", "Si", "Si", "Si", "Si", "Si", "Si", "Si", "Si", "Si", "Si", "Ni", "Ni", "Ni", "Ni", "Ni", "Ni", "Si", "Si", "Si", "Si", "Si", "Si", "Si", "Si", "Si", "Si", "Si", "Si", "Ni", "Ni", "Ni", "Ni", "Ni", "Ni"], "positions_A": [[-26.226, 4.524, 21.054], [-26.135, 6.641, 22.51], [-24.399, 5.572, 19.547], [-28.057, 7.704, 21.217], [-27.961, 9.847, 22.623], [-26.33, 8.748, 19.571], [-22.541, 4.561, 21.021], [-22.544, 6.679, 22.442], [-20.646, 5.643, 19.543], [-24.384, 7.725, 20.988], [-24.355, 9.834, 22.444], [-22.521, 8.801, 19.567], [-18.846, 4.581, 21.109], [-18.939, 6.684, 22.568], [-16.925, 5.639, 19.804], [-20.695, 7.763, 21.04], [-20.729, 9.876, 22.478], [-18.754, 8.812, 19.663], [-15.174, 4.552, 21.358], [-15.221, 6.69, 22.775], [-13.357, 5.619, 19.893], [-17.009, 7.751, 21.274], [-17.104, 9.882, 22.68], [-15.133, 8.811, 19.878], [-11.499, 4.526, 21.313], [-11.443, 6.662, 22.745], [-9.764, 5.598, 19.735], [-13.33, 7.72, 21.372], [-13.328, 9.867, 22.786], [-11.56, 8.781, 19.85], [-3.028, 4.142, 16.695], [0.05, -0.092, 16.702], [-6.07, 2.044, 16.693], [-12.218, 4.174, 16.704], [-9.143, -0.081, 16.733], [-15.284, 2.033, 16.749], [-4.642, 6.464, 16.702], [-1.595, 2.199, 16.706], [-7.71, 4.345, 16.682], [-13.832, 0.086, 16.724], [-10.778, 2.218, 16.74], [-16.899, 4.324, 16.71], [-2.302, 6.352, 16.75], [-17.637, 2.118, 16.712], [-5.367, 4.253, 16.696], [-11.487, 6.38, 16.683], [-8.415, 2.134, 16.759], [-14.56, 4.244, 16.686], [-3.065, 1.062, 14.845], [-18.391, 3.185, 14.845], [-6.13, 5.309, 14.845], [-12.26, 1.062, 14.845], [-9.195, 3.185, 14.845], [-15.326, 5.309, 14.845], [-4.598, 3.185, 14.845], [-1.533, 5.309, 14.845], [-7.663, 1.062, 14.845], [-13.793, 3.185, 14.845], [-10.728, 5.309, 14.845], [-16.858, 1.062, 14.845], [-2.299, 3.185, 14.645], [-17.624, 5.309, 14.645], [-5.364, 1.062, 14.645], [-11.494, 3.185, 14.645], [-8.429, 5.309, 14.645], [-14.559, 1.062, 14.645], [-3.065, 4.247, 12.803], [-18.391, 6.371, 12.803], [-6.13, 2.124, 12.803], [-12.26, 4.247, 12.803], [-9.195, 6.371, 12.803], [-15.326, 2.124, 12.803], [-4.598, 6.371, 12.803], [-1.533, 2.124, 12.803], [-7.663, 4.247, 12.803], [-13.793, 0.0, 12.803], [-10.728, 2.124, 12.803], [-16.858, 4.247, 12.803], [-2.299, 6.371, 12.891], [-17.624, 2.124, 12.891], [-5.364, 4.247, 12.891], [-11.494, 6.371, 12.891], [-8.429, 2.124, 12.891], [-14.559, 4.247, 12.891], [-3.065, 1.062, 10.948], [-18.391, 3.185, 10.948], [-6.13, 5.309, 10.948], [-12.26, 1.062, 10.948], [-9.195, 3.185, 10.948], [-15.326, 5.309, 10.948], [-4.598, 3.185, 10.948], [-1.533, 5.309, 10.948], [-7.663, 1.062, 10.948], [-13.793, 3.185, 10.948], [-10.728, 5.309, 10.948], [-16.858, 1.062, 10.948], [-2.299, 3.185, 10.863], [-17.624, 5.309, 10.863], [-5.364, 1.062, 10.863], [-11.494, 3.185, 10.863], [-8.429, 5.309, 10.863], [-14.559, 1.062, 10.863], [-3.065, 4.247, 8.935], [-18.391, 6.371, 8.935], [-6.13, 2.124, 8.935], [-12.26, 4.247, 8.935], [-9.195, 0.0, 8.935], [-15.326, 2.124, 8.935], [-4.598, 0.0, 8.935], [-1.533, 2.124, 8.935], [-7.663, 4.247, 8.935], [-13.793, 0.0, 8.935], [-10.728, 2.124, 8.935], [-16.858, 4.247, 8.935], [-2.299, 6.371, 9.09], [-17.624, 2.124, 9.09], [-5.364, 4.247, 9.09], [-11.494, 6.371, 9.09], [-8.429, 2.124, 9.09], [-14.559, 4.247, 9.09], [-3.065, 1.062, 7.061], [-18.391, 3.185, 7.061], [-6.13, 5.309, 7.061], [-12.26, 1.062, 7.061], [-9.195, 3.185, 7.061], [-15.326, 5.309, 7.061], [-4.598, 3.185, 7.061], [-1.533, 5.309, 7.061], [-7.663, 1.062, 7.061], [-13.793, 3.185, 7.061], [-10.728, 5.309, 7.061], [-16.858, 1.062, 7.061], [-2.299, 3.185, 7.1], [-17.624, 5.309, 7.1], [-5.364, 1.062, 7.1], [-11.494, 3.185, 7.1], [-8.429, 5.309, 7.1], [-14.559, 1.062, 7.1]]}}], "run_times": ["starting structure from the learned potential PET-MAD, 2 runs (120 to 138 atoms): 79 to 87 s each on 16 vCPUs (AMD EPYC).", "r²SCAN+rVV10 relaxation in our DFT code, 2 runs (120 to 138 atoms): 224 to 341 s each on 60 vCPUs (AMD EPYC).", "r²SCAN+rVV10 single point in our DFT code, 2 runs (120 to 138 atoms): 276 to 306 s each on 60 vCPUs (Intel Xeon).", "r²SCAN+rVV10 single points on the whole and its two parts in our DFT code, 2 runs (120 to 138 atoms): 487 to 926 s each on 60 vCPUs (Intel Xeon)."]}